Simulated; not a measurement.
{"guest": "Zn", "face": "RuAl(100)", "about": "Zn in place of Ru, from the face inwards. That bears on whether it gathers at the face of a growing film of RuAl, or is buried in it. The face was cut from the crystal with a = 2.99 Å, with Al outermost.", "method": "Plane-wave PAW DFT in VASP 6.6.1, with its usual datasets at 450 eV. rev-vdW-DF2 made the structures, from the proposals of the learned potential PET-MAD. RPBE, BEEF-vdW and r²SCAN+rVV10 are single points on those, with all lengths scaled to each one's own lattice. The face is an ideal one, in a small cell with no other defect, and energies are electronic unless they say otherwise. The slab is Al40Ru32, 11.8 Å thick with its lowest 24 atoms held, in a cell of 0.72 nm² by 25.5 Å. Its k-mesh is 3×3 for structures and 4×4 shifted for energies, which are extrapolated from a Gaussian smearing of 0.2 eV, and have a dipole correction. The slab's runs have no spin, and each state was tested for a magnet from one start in rev-vdW-DF2. Against rev-vdW-DF2's, lengths are +1.0% in RPBE, +0.6% in BEEF-vdW, -0.4% in r²SCAN+rVV10. The guest is counted from solid Zn, and the atom that it replaces from solid Ru, which needn't be in equilibrium with this compound.", "search": "One Ru atom was replaced in each of 2 of its planes. At each site, PET-MAD relaxed 32 starts up to 1.5 Å off the site, and DFT the lowest one or two that stayed within 2.4 Å of it and left the other atoms on theirs. Any structure in which whole planes of the film had slid was set aside, even if lower, since these values are for the unfaulted film. The guest may be lower between the atoms, on top of the face, or where a neighbour has filled the site, none of which is sought here, and nor is any barrier.", "known_errors": ["Our check against measurements, mostly quoted ones, had only lone atoms in pure metals, with no halogen and only two on a lattice site. It added the interstitials' zero-point energies. For the deepest H's energy against the enthalpy of solution in the bulk, in 14 cases (H), rev-vdW-DF2 was off by a mean 0.11 eV (24% of their mean size), and by 21% in the changes between them, which met our mark. The first figure is 42% in RPBE, 52% in BEEF-vdW and 23% in r²SCAN+rVV10. For the face's state against the deepest, beside the enthalpy of segregation, in 15 cases (C, S, Si and H), rev-vdW-DF2 was off by a mean 0.29 eV (23% of their mean size), and by 56% in the changes between them, which missed our mark. The first figure is 25% in RPBE, 25% in BEEF-vdW and 30% in r²SCAN+rVV10. Those on a lattice site were off by 0.70 eV (50%) and 0.75 eV (79%), against measurements that we had marked beforehand as weak.", "In random samples, the differences between a case's states and tops moved by a mean 0.01 eV (1% of their mean size) and at most 0.10 eV, in 174 cases, with two more k-points each way in rev-vdW-DF2. Lone atoms' formation energies then moved by a mean 0.01 eV (1% of their mean size) and at most 0.14 eV, in 171 cases. The Bader charges' grid wasn't tested.", "Our DFT code, a second code with its own datasets, differed on the energies between states and tops by a mean 0.02 eV (1% of their mean size) and at most 0.14 eV, in 122 cases, and in r²SCAN+rVV10 by a mean 0.02 eV (1% of their mean size) and at most 0.15 eV, in 122 cases. It didn't repeat the formation energies.", "On lattice sites, a larger slab moved those differences in rev-vdW-DF2 by a mean 0.11 eV (13% of their mean size) and at most 0.53 eV, in 18 cases, and the formation energies by a mean 0.09 eV (5% of their mean size) and at most 0.59 eV, in 20 cases.", "Between the atoms, a larger slab moved those differences in rev-vdW-DF2 by a mean 0.08 eV (4% of their mean size) and at most 0.37 eV, in 9 cases, and the formation energies by a mean 0.05 eV (4% of their mean size) and at most 0.20 eV, in 9 cases.", "With three times the starts, on the same potential, 1 of 119 states and 1 of 15 tops were new or over 0.05 eV lower."], "sites": [{"site_under_the_outermost_atoms_Å": 1.3, "the_guest_lies": "in the site", "formation_energy_eV": {"rev-vdW-DF2": 1.16, "RPBE": 1.26, "BEEF-vdW": 1.31, "r²SCAN+rVV10": 1.25, "range": "0.15 eV, 12% of their mean size", "signs": "agree"}, "energy_over_that_at_4.3_Å_eV": {"rev-vdW-DF2": 0.77, "RPBE": 0.83, "BEEF-vdW": 0.85, "r²SCAN+rVV10": 0.96, "range": "0.19 eV, 22% of their mean size", "signs": "agree"}, "in_rev-vdW-DF2": {"move_off_the_site_Å": 0.23, "height_over_the_clean_face's_outermost_atoms_Å": -1.49, "nearest_neighbours_Å": {"Al": [2.61, 2.61, 2.62, 2.62, 2.69, 2.69, 2.69, 2.69], "Ru": [2.75, 2.91, 2.91, 2.91, 2.91]}, "bader_charge_e": -0.44, "largest_move_of_a_film_atom_Å": 0.13, "it_and_its_neighbours_Å": "Zn 0.00 0.00 -1.49; Al 0.00 2.22 -2.88; Al -2.22 0.00 -2.88; Al 2.22 0.00 -2.88; Al 0.00 -2.22 -2.88; Al 0.00 -2.16 0.12; Al 2.16 0.00 0.12; Al -2.16 0.00 0.12; Al 0.00 2.16 0.12; Ru 0.00 0.00 -4.24; Ru -2.05 -2.05 -1.21; Ru 2.05 -2.05 -1.21; Ru 2.05 2.05 -1.21; Ru -2.05 2.05 -1.21"}}, {"site_under_the_outermost_atoms_Å": 4.3, "the_guest_lies": "in the site", "formation_energy_eV": {"rev-vdW-DF2": 0.39, "RPBE": 0.43, "BEEF-vdW": 0.46, "r²SCAN+rVV10": 0.29, "range": "0.17 eV, 43% of their mean size", "signs": "agree"}, "in_rev-vdW-DF2": {"move_off_the_site_Å": 0.01, "height_over_the_clean_face's_outermost_atoms_Å": -4.29, "nearest_neighbours_Å": {"Al": [2.69, 2.69, 2.69, 2.69, 2.69, 2.69, 2.69, 2.69], "Ru": [2.92, 2.92, 2.92, 2.92, 2.92, 2.92]}, "bader_charge_e": -0.38, "largest_move_of_a_film_atom_Å": 0.11, "it_and_its_neighbours_Å": "Zn 0.00 0.00 -4.29; Al -2.20 0.00 -5.84; Al 0.00 2.20 -5.84; Al 0.00 -2.20 -5.84; Al 2.20 0.00 -5.84; Al 2.21 0.00 -2.75; Al 0.00 -2.21 -2.75; Al -2.21 0.00 -2.75; Al 0.00 2.21 -2.75; Ru 0.00 0.00 -1.37; Ru 0.00 0.00 -7.21; Ru 2.07 2.07 -4.28; Ru -2.07 -2.07 -4.28; Ru -2.07 2.07 -4.28; Ru 2.07 -2.07 -4.28"}}], "run_times": ["rev-vdW-DF2 single points on a crystal at several volumes in VASP, 3 runs (2 atoms): 370 to 471 s each on 16 vCPUs (AMD EPYC).", "RPBE single points on a crystal at several volumes in VASP, 3 runs (2 atoms): 29 to 47 s each on 16 vCPUs (AMD EPYC).", "BEEF-vdW single points on a crystal at several volumes in VASP, 3 runs (2 atoms): 263 to 384 s each on 16 vCPUs (AMD EPYC, Intel Xeon).", "r²SCAN+rVV10 single points on a crystal at several volumes in VASP, 3 runs (2 atoms): 96 to 166 s each on 16 vCPUs (AMD EPYC).", "a search with the learned potential PET-MAD, 3 runs (72 atoms): 42 to 56 s each on 16 vCPUs (AMD EPYC).", "rev-vdW-DF2 relaxation of a slab in VASP, with the learned potential PET-MAD choosing the steps, 4 runs (72 atoms): 870 to 1,344 s each on 16 vCPUs (AMD EPYC, Intel Xeon).", "rev-vdW-DF2 single point on a slab in VASP, with Bader's charges by critic2, 3 runs (72 atoms): 643 to 863 s each on 16 vCPUs (AMD EPYC, Intel Xeon).", "RPBE, BEEF-vdW and r²SCAN+rVV10 single points on a slab in VASP, 3 runs (72 atoms): 3,726 to 4,877 s each on 16 vCPUs (AMD EPYC, Intel Xeon).", "rev-vdW-DF2 test for spin in VASP, 3 runs (72 atoms): 1,623 to 2,073 s each on 16 vCPUs (AMD EPYC, Intel Xeon)."]}